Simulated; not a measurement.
{"formula": "ZrNBr", "space_group": "R-3m", "property": "point defect", "of": {"defect": "interstitial Br"}, "method": {"name": "r²SCAN+rVV10 supercell at one k-point, searched from several starting structures in PBEsol, corrected for its size, and set against HSE06's band edges", "program": "VASP 6.6.1, with our DFT code for the band edges and the permittivity, and pydefect 0.10.1 for the correction"}, "notes": ["Charges from +1 to −1 were calculated, in a supercell of 48 atoms whose images lie 9.6 Å apart. There, at one mean-value k-point, away from Γ, VASP relaxed 14 defect structures with PBEsol, and then, with r²SCAN+rVV10, the best at each charge that the defect held. A relaxation stops, often at its first step in the second functional, once it is predicted to gain under 4 meV more in the first or 8 meV in the second, and that gain is counted. One that runs out of steps may have up to 50 meV left. The size correction (after Kumagai and Oba) uses a static permittivity of 5.9 to 14.4 by axis.", "Br₂ and N₂ are taken as no richer than at 1000 K and 1 bar, and all else is at 0 K.", "Each charge's spin was chosen at a k-point that splits degenerate levels, and in PBEsol unless another came close there, so a higher one may be the true one. Only its likeliest places were calculated, so a lower one may have been missed. Only the nearest neighbours are listed, so longer bonds may be left out.", "The remaining notes are on the crystal's structure and ground state.", "The gap in r²SCAN+rVV10 is typically 20 to 30% too narrow, by our tests."], "structure": {"cell": {"a": 3.641, "c": 29.342}, "sites": [["Zr", "6c", 0, 0, 0.1224], ["N", "6c", 0, 0, 0.1961], ["Br", "6c", 0, 0, 0.3884]], "relaxed_in": "r²SCAN+rVV10", "starting_structure": "a calculated one from the Materials Project"}, "values": {"host_band_gap_eV": 2.37, "stable_charges": [1, -1], "transition_levels": [{"charges": "+1/-1", "above_valence_band_eV": 1.77, "below_conduction_band_eV": 0.59}], "formation_energy_with_fermi_level_at_valence_band_top_eV": {"+1": 3.15, "0": 5.23, "-1": 6.69}, "formation_energy_with_fermi_level_in_mid_gap_eV": 4.33, "growth_for_these_energies": {"favours_the_defect": "most", "chemical_potentials_from_elements_at_0_K_eV": {"Br": -1.08}, "in_equilibrium_with": ["Br₂ gas at 1000 K and 1 bar"]}, "opposite_growth": {"chemical_potentials_from_elements_at_0_K_eV": {"Br": -1.76}, "in_equilibrium_with": ["solid ZrN from our own calculations"], "adds_to_formation_energy_eV": 0.68}, "capture_of_a_carrier": {"charge_before": -1, "captures": "hole", "zero_phonon_line_eV": 1.47, "relaxation_energy_eV": 0.38, "mean_phonon_energy_meV": 21, "huang_rhys_factor": 17.8, "classical_barrier_to_nonradiative_capture_eV": 0.78, "emission_peak_if_radiative_eV": 1.09, "emission_width_at_300_K_eV": 0.34}}, "ground_state": {"method": "r²SCAN+rVV10", "program": "our DFT code", "energy_above_hull_meV_per_atom": 0, "magnetic_order": "none"}, "notes_on_the_results": {"notes": ["Aligned by the mean electrostatic potential, HSE06's valence-band top lies 0.40 eV below r²SCAN+rVV10's, and its conduction-band bottom 0.24 eV above r²SCAN+rVV10's, whose gap is 1.73 eV with the supercell's settings. Unless it is said below, a deep level stays put while those edges move, so its depth changes by that edge's shift.", "The level (+1/−1) takes more than one electron at once (negative U), and there the charge 0 lies 0.30 eV higher.", "At a charge of −1, it has 6 Br at 2.93 to 2.96 Å and 2 Zr at 3.50 to 3.53 Å. At a charge of +1, it has 2 Br at 2.32 to 2.73 Å, and one Br atom has moved 1.3 Å away from it.", "From its element at 0 K, whatever else that would form, it costs 1.08 eV less.", "At a charge of −1 the defect can capture a hole from the valence-band top, which frees 1.47 eV. The atoms then move, by 2.1 amu^½ Å in mass-weighted distance, and give 0.38 eV to phonons, so the emission peaks at 1.09 eV. Of that relaxation, 0.14 eV is the correction for the cell's size, mostly for the ions' polarisation beyond it. The motion and its forces are only those within the cell. By the forces that set off that motion, the phonons' mean energy is 21 meV, and so the Huang–Rhys factor is 18. That makes the band 0.21 eV wide at half its height in the cold, and 0.34 eV at 300 K. The two states' parabolas cross 0.78 eV up, which is the classical barrier to capture without light. Any error in HSE06's gap passes into these energies. This capture is at the level (0/−1), 1.47 eV above the valence-band top and 0.90 eV below the conduction-band bottom. That isn't among the levels above, since the state at a charge of 0 misses being stable by 0.30 eV where it comes nearest. In that state, with one unpaired electron and 57% of the atoms' spin on one Br, it has 6 Br at 2.80 to 2.96 Å. Stiff modes rule the phonons' mean energy, so the Huang–Rhys factor is a lower bound. In our tests in GaN, this method's emission peaks were 0.15 to 0.9 eV too low."], "on_the_method": {"known_error": "This sort of defect wasn't checked systematically, but donors' levels deeper than 0.1 eV were 0.4 eV from measured ones on average, and anion vacancies' 0.6 eV; formation energies were 0.5 eV off for Schottky and Frenkel pairs, nearly all in halides, and a like calculation of neutral oxygen vacancies was 0.8 eV off."}}, "run_times": {"this_property": ["Our DFT code, r²SCAN single point, 2 runs (6 atoms): 6 s (100 k-points) and 9 s (432 k-points) on 4 vCPUs (AMD EPYC).", "Our DFT code, r²SCAN single point with band energies, 2 runs (6 atoms, 100 k-points): 7 s (bands at 33 k-points) and 8 s (bands at 81 k-points) on 4 vCPUs (AMD EPYC).", "Our DFT code, HSE06 single point with band energies (6 atoms, 100 k-points, bands at 1 k-point): 21 s on 16 vCPUs (AMD EPYC).", "Our DFT code, r²SCAN single point with band energies (6 atoms, 169 k-points, bands at 4 k-points): 6 s on 4 vCPUs (AMD EPYC).", "Our DFT code, r²SCAN DFPT Γ-point phonons, permittivity and Born charges with their ground state (6 atoms, 169 k-points, further k-points of its own for the field's response): 14 s on 16 vCPUs (AMD EPYC).", "pydefect, finite-size charge corrections, 15 runs: 2 to 3 s each on 4 vCPUs (AMD EPYC), summing to 32 s.", "Its runs, timed or not, include those on the perfect crystal, and any on an element, but not those behind its hull of competing phases."]}}